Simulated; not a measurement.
{"formula": "FeSe2", "space_group": "Pa-3", "property": "point defect", "of": {"defect": "As on Se's site"}, "method": {"name": "HSE06 supercell at one k-point, with the atoms held where r²SCAN left them after a search in PBEsol, and corrected for its size", "program": "VASP 6.6.1, with our DFT code for the band gap and the permittivities, and pydefect 0.10.1 for the correction"}, "notes": ["Charges from +1 to −1 were calculated, in a supercell of 48 atoms whose images lie 10.0 Å apart. There, at one mean-value k-point, away from Γ, VASP relaxed eight defect structures with PBEsol, and then, with r²SCAN, the best at each charge that the defect held. A relaxation stops, often at its first step in the second functional, once it is predicted to gain under 4 meV more in the first or 8 meV in the second, and that gain is counted. One that runs out of steps may have up to 50 meV left. The size correction (after Kumagai and Oba) uses a static permittivity of 21, from our DFT code's perturbation theory with r²SCAN. That functional gives this crystal a direct gap of only 0.47 eV, so the permittivity is a rough one, from a coarse k-mesh that avoids the points of high symmetry.", "HSE06 may make the gap of a non-magnetic compound of Fe far too wide, as it does pyrite's by over 1 eV, so levels may lie nearer one edge or both than is given.", "The remaining notes are on the crystal's structure and ground state.", "A real form can lie above another if it is made at high pressure or temperature. DFT can also misrank two forms, as r²SCAN puts rutile above anatase, and hcp Co above bcc."], "caution": "Some of these results are doubtful; see the notes after them.", "structure": {"cell": {"a": 5.771}, "sites": [["Fe", "4a", 0, 0, 0], ["Se", "8c", 0.3775, 0.3775, 0.3775]], "relaxed_in": "r²SCAN", "starting_structure": "a calculated one from the Materials Project"}, "values": {"host_band_gap_eV": 1.58, "stable_charges": [0], "further_charges_may_be_stable": true, "transition_levels": []}, "ground_state": {"method": "r²SCAN", "program": "our DFT code", "energy_above_hull_meV_per_atom": 52, "magnetic_order": "none"}, "notes_on_the_results": {"notes": ["VASP then ran HSE06 on two of the defect's structures and on the perfect cell, with the atoms held. Those are the states that were stable in r²SCAN or might become so, and the hybrid hasn't tested any other charge. The valence-band top is the perfect cell's highest level, moved by r²SCAN's step from its k-point to the true top, and the gap of 1.6 eV is HSE06's by our DFT code.", "The defect is neutral at every Fermi level, with no level found in the gap. No positive state was found to be stable in the gap. No negative state was found to be stable in the gap (though the crossing (0/−1) lies only 0.13 eV inside the conduction band).", "Counting from the valence-band top, the study from r²SCAN's energies, in the same gap, has (0/−1) at 1.48 eV.", "At a charge of 0, with one unpaired electron and 65% of the atoms' spin on one Fe, it has 3 Fe at 2.37 to 2.44 Å and 1 Se at 2.43 Å, where Se had 3 Fe at 2.40 Å and 1 Se at 2.45 Å.", "In our runs such a defect very seldom keeps an odd electron at every Fermi level, so another stable charge and its level may well have been missed. Only the nearest neighbours are listed, so longer bonds may be left out.", "The remaining notes are on the crystal's structure and ground state.", "Another structure of this formula, a measured one (COD 9017436) in space group Pnnm, lies 31 meV per atom below the crystal.", "In r²SCAN, a gap as narrow as this crystal's is often half the real one, or less."], "on_the_method": {"known_error": "Only two deep acceptors' levels were checked, which were 0.06 and 0.13 eV deeper than measured."}}, "run_times": {"this_property": ["Our DFT code, r²SCAN single point (12 atoms, 54 k-points): 8 s on 4 vCPUs (Intel Xeon).", "Our DFT code, HSE06 single point with band energies (12 atoms, 5×5×5 k-mesh, bands at 1 k-point): 2.2 min on 16 vCPUs (Intel Xeon).", "Our DFT code, r²SCAN single point with band energies (12 atoms, 5×5×5 k-mesh, bands at 4 k-points): 4 s on 4 vCPUs (AMD EPYC).", "Our DFT code, r²SCAN DFPT permittivity and Born charges with their ground state (12 atoms, 54 k-points): 4.0 min on 4 vCPUs (AMD EPYC).", "Our DFT code, r²SCAN DFPT Γ-point phonons with their ground state (12 atoms, 54 k-points): 12 min on 16 vCPUs (Intel Xeon).", "pydefect, finite-size charge corrections, 8 runs: 2 s each on 4 vCPUs (AMD EPYC), summing to 16 s.", "Its runs, timed or not, include those on the perfect crystal, and the semilocal search for the defect's structures."]}}